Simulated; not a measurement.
{"formula": "Sc6P2TeSe3", "space_group": "C2/m", "property": "Bader charges", "method": {"name": "r²SCAN, with Bader's analysis of the density", "program": "our DFT code", "known_error": "In our tests on over 100 crystals, our DFT code's and VASP's mean charges of an element differed by 0.01 e in the median, and by about 0.3 e at most, in perchlorates, where our DFT code's match a calculation with all the electrons."}, "notes": ["Sites are numbered by element in the order of the structure's list, and are given only where an element's atoms differ by 0.05 e or more.", "A Bader charge is not an oxidation state: in a salt it's usually smaller, and in an alloy it also counts how the atoms share the space.", "Our own script averages the atoms' charges, and gives any maximum of the density on a bond between two like atoms of a non-metal or metalloid to those atoms.", "Electrons between the atoms, as in an electride, count as an atom's unless the density has a maximum there.", "The values leave out spin–orbit coupling."], "structure": {"cell": {"a": 16.937, "b": 3.864, "c": 7.822, "beta": 103.21}, "sites": [["Sc", "4i", 0.1744, 0, 0.5714], ["Sc", "4i", 0.1765, 0, 0.1191], ["Sc", "4i", 0.4871, 0, 0.7224], ["P", "4i", 0.3314, 0, 0.6612], ["Te", "2a", 0, 0, 0], ["Se", "2c", 0, 0, 0.5], ["Se", "4i", 0.3381, 0, 0.1638]], "relaxed_in": "r²SCAN", "starting_structure": "a calculated one from the Alexandria database"}, "values": {"mean_charges_e": {"Sc": 1.62, "P": -2.02, "Te": -1.32, "Se": -1.46}, "charges_of_unlike_sites_e": {"Se1": -1.52, "Se2": -1.43}, "mean_basin_volumes_Å3": {"Sc": 11.4, "P": 28.3, "Te": 34.2, "Se": 30.1}}, "ground_state": {"method": "r²SCAN", "program": "our DFT code", "energy_above_hull_meV_per_atom": 39, "magnetic_order": "none"}, "run_times": {"this_property": ["Our DFT code, r²SCAN single point with Bader charges (12 atoms, 405 k-points): 20 s on 16 vCPUs (AMD EPYC)."]}}